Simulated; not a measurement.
{"formula": "BiCuNpO6", "space_group": "P-31c", "property": "refractive index and optical absorption", "method": {"name": "r²SCAN by independent particles, moved to HSE06's gap, without excitons, local fields, phonons or spin–orbit coupling", "program": "dft", "known_error": "We have no test on magnets, and in our tests on 54 other crystals with direct gaps over 1.2 eV, it missed the refractive index measured below the gap by 3% on average."}, "notes": ["Spin–orbit coupling, which is left out, splits a partly filled f shell, and may change the gap and this spectrum markedly.", "HSE06 can hold up moments and open a false gap in a compound of more than divalent copper that is really a metal.", "The onsets share the error of HSE06's gap. We have no test on such magnets, and in our tests on four magnetic dioxides of actinides HSE06 missed the measured gap by 0.3 eV on average.", "The remaining notes are on the crystal's structure and ground state.", "r²SCAN binds monovalent Cu in oxides too weakly against divalent Cu and the metal, by about 0.1 eV for each Cu atom in our test against measurement. So it makes Cu₂O unstable against CuO and Cu, though the real one is stable.", "A partly filled 5f shell has several states in r²SCAN, and a calculation can end in one that is up to 0.1 eV per atom above the lowest, with another gap and another ranking of the magnetic orders.", "The ground state's moments on neptunium are the spins alone, without the orbital moments that spin–orbit coupling brings. The real moments on neptunium, and their order, may be quite different, or they may vanish.", "r²SCAN puts the filled 5f levels of neptunium too high and the empty ones too low, so the real gap may be much wider than r²SCAN's, as it was by 1.5 to 2 eV in our tests of three dioxides.", "The ground state's two gaps alone don't show whether spin–orbit coupling has inverted the bands.", "With spin–orbit coupling a gap in r²SCAN is usually too narrow, unless the bands are inverted, so it needn't be nearer the real one than the gap without.", "r²SCAN can choose the wrong magnetic order, or give one to a crystal that really has none."], "caution": "Some of these results are doubtful; see the notes after them.", "structure": {"cell": {"a": 5.268, "c": 10.125}, "sites": [["Bi", "2b", 0, 0, 0], ["Cu", "2c", "1/3", "2/3", 0.25], ["Np", "2d", "2/3", "1/3", 0.25], ["O", "12i", -0.0086, 0.3524, 0.6392]], "relaxed_in": "r²SCAN", "starting_structure": "a calculated one from the Alexandria database"}, "values": {"refractive_index_at_long_wavelengths": 2.79, "electronic_permittivity": 7.76, "refractive_index_at_589_nm": 3.64, "refractive_index_at_589_nm_by_polarisation": {"across c": 3.19, "along c": 4.45}, "birefringence_at_long_wavelengths": 0.018, "birefringence_at_589_nm": 1.259, "abbe_number": null, "onset_of_direct_absorption_at_1_per_μm_eV": 1.58, "onset_above_band_gap_eV": 0.02, "onset_of_direct_absorption_at_10_per_μm_eV": 1.7, "direct_absorption_at_589_nm_per_μm": 26, "efficiency_of_an_ideal_solar_cell_0.5_μm_thick_by_direct_absorption_percent": 30.3}, "ground_state": {"method": "r²SCAN", "program": "dft", "energy_above_hull_meV_per_atom": 69, "magnetic_order": "antiferromagnetic"}, "notes_on_the_results": {"notes": ["Every transition is moved up by 0.95 eV, which makes the least direct gap 1.57 eV, as in HSE06. That is also its band gap, to within 0.02 eV.", "The transition across r²SCAN's least direct gap, at Γ, is weak: its Kane energy 2|p|²/m is 0.06 eV, as a mean over polarisations (0.09 across c and 0.00 along c). That is summed over the 2 transitions within about 0.03 eV of the lowest. No transition at that point up to 3.0 eV higher has a mean Kane energy of 1 eV.", "The polarisations' onsets lie close together: their spread, from where one reaches 1 per μm to where all do, is 0.06 eV.", "Up to 9 eV, the mean ε₂, smoothed by 0.1 eV, has 5 peaks, of which the lowest in energy and the most prominent are 7.4 at 2.1 eV, 5.6 at 3.3 eV, 6.2 at 4.2 eV and 6.6 at 7.1 eV.", "Light of 589 nm lies above the direct gap, so the index there is the real part of a complex one, which we haven't tested and which can change fast with the wavelength. The mean index doesn't rise from 656 nm to 486, where it is 3.41 and 2.51, so it has no Abbe number.", "Sunlight (AM1.5G) offers 27.0 mA/cm² above the band gap of 1.56 eV, of which a film 500 nm thick on a mirror, with no reflection at its front, absorbs 26.2. With only the radiative loss of a perfect absorber with that gap, a film's efficiency would be 30.3%. That is as uncertain as the absorption near the edge.", "The shift exceeds the gap that it corrects, so the strength of the absorption near the edge is uncertain. Where that absorption is strong, the index is uncertain too, even at long wavelengths. In a magnet one shift for all transitions is crude, and those within an ion's own shell, which colour many such crystals, are missing. With Bi and Np, spin–orbit coupling could lower the edge by anything from almost nothing to about 1.2 eV, and no value from this spectrum is corrected for that. If p, d or f levels of Bi and Np form a band edge, spin–orbit coupling mixes them, which can brighten a weak or forbidden transition, though not one that parity forbids. r²SCAN misplaces the f levels of Np, so the transitions from or to them are unreliable."]}, "run_times": {"this_property": ["HSE06 single point with band energies, 2 runs (18 atoms, 32 k-points, bands at 2 k-points, spin-polarised): 2.1 to 5.0 min each on 16 vCPUs (Intel Xeon).", "PBEsol+U single point, 2 runs (18 atoms, 12 k-points, spin-polarised): 14 to 18 s each on 4 vCPUs (Intel Xeon).", "PBEsol+U search for the lowest filling of the orbitals (18 atoms, 12 k-points, spin-polarised, light settings): 40 s on 4 vCPUs (Intel Xeon).", "r²SCAN single point with independent-particle optics, 2 runs (18 atoms, 196 k-points, spin-polarised): 81 s (1 k-point for the optics, 48 empty bands) and 15 min (77 empty bands, k·p interpolation between the k-points) on 16 vCPUs (Intel Xeon).", "Together these used 6.3 vCPU-hours."]}}